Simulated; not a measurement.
{"formula": "Ti5PtZn2", "space_group": "I4/mmm", "property": "plasma frequency and Fermi velocity", "method": {"name": "r²SCAN", "program": "The DFT code and BoltzTraP2 26.3.1", "known_error": "In our tests on 28 metals, its plasma frequencies missed the measured ones by 13% in the median and were mostly too high, most of all in the magnets Fe and FeSn, at 1.7 and 2.6 times the measured."}, "notes": ["BoltzTraP2 interpolated the bands from 387 irreducible k-points. The sums over the Fermi surface are at 300 K, without spin–orbit coupling. The plasma frequency is Drude's, unscreened. All electrons are taken to have one mean free path λ, which isn't calculated. Correlations that make electrons heavier are left out.", "These are the figures of the magnetic order that is given, and can change much with that order.", "The remaining notes are on the crystal's structure and ground state.", "r²SCAN can give a metal moments that are too large, or that the real one lacks, and can choose the wrong order."], "structure": {"cell": {"a": 3.876, "c": 16.814}, "sites": [["Ti", "2a", 0, 0, 0], ["Ti", "8g", 0, 0.5, 0.1302], ["Pt", "2b", 0, 0, 0.5], ["Zn", "4e", 0, 0, 0.2511]], "relaxed_in": "r²SCAN", "starting_structure": "a calculated one from the Alexandria database"}, "values": {"plasma_frequency_eV": 3.34, "rms_fermi_velocity_1e5_m_per_s": 2.8, "resistivity_times_mean_free_path_1e-16_ohm_m2": 13.7, "lowest_plasma_frequency_eV": 1.29, "highest_plasma_frequency_eV": 3.99, "resistivity_times_mean_free_path_along_best_axis_1e-16_ohm_m2": 9.76, "resistivity_times_mean_free_path_along_worst_axis_1e-16_ohm_m2": 69.8}, "ground_state": {"method": "r²SCAN", "program": "dft", "energy_above_hull_meV_per_atom": 94, "magnetic_order": "antiferromagnetic"}, "notes_on_the_results": {"notes": ["The plasma frequency is 3.99 eV in the ab plane and 1.29 along c, with a root mean square of 3.34. On their own k-mesh, these sums have 0.86 states per eV and atom at the Fermi level.", "The resistivity times λ is 9.76 × 10⁻¹⁶ Ω m² in the ab plane and 69.8 along c, with a harmonic mean of 13.7."]}, "run_times": {"this_property": ["r²SCAN single point with band energies, 5 runs (8 atoms, 1,152 k-points, spin-polarised): from 43 s (bands at 157 k-points) to 1.7 min (bands at 320 k-points) on 16 vCPUs (Intel Xeon), summing to 5.4 min.", "BoltzTraP2, band interpolation and Boltzmann transport, 3 runs (8 atoms, 14 bands): from 5 s (65 irreducible k-points) to 6 s (387 irreducible k-points) on 4 vCPUs (AMD EPYC), summing to 16 s.", "Together these used 88 vCPU-minutes."]}}